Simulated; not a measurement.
{"formula": "CaAu8Zn4", "space_group": "I4/mmm", "property": "plasma frequency and Fermi velocity", "method": {"name": "r²SCAN", "program": "The DFT code and BoltzTraP2 26.3.1", "known_error": "In our tests on 28 metals, its plasma frequencies missed the measured ones by 13% in the median and were mostly too high, most of all in the magnets Fe and FeSn, at 1.7 and 2.6 times the measured."}, "notes": ["BoltzTraP2 interpolated the bands from 714 irreducible k-points. The sums over the Fermi surface are at 300 K, without spin–orbit coupling. The plasma frequency is Drude's, unscreened. All electrons are taken to have one mean free path λ, which isn't calculated. Correlations that make electrons heavier are left out."], "structure": {"cell": {"a": 9.168, "c": 5.398}, "sites": [["Ca", "2a", 0, 0, 0], ["Au", "8i", 0.3327, 0, 0], ["Au", "8j", 0.2798, 0.5, 0], ["Zn", "8f", 0.25, 0.25, 0.25]], "relaxed_in": "r²SCAN", "starting_structure": "a calculated one from the Open Quantum Materials Database"}, "values": {"plasma_frequency_eV": 6.11, "rms_fermi_velocity_1e5_m_per_s": 9.77, "resistivity_times_mean_free_path_1e-16_ohm_m2": 13.5, "lowest_plasma_frequency_eV": 6.04, "highest_plasma_frequency_eV": 6.25, "resistivity_times_mean_free_path_along_best_axis_1e-16_ohm_m2": 12.9, "resistivity_times_mean_free_path_along_worst_axis_1e-16_ohm_m2": 13.8}, "ground_state": {"method": "r²SCAN", "program": "dft", "energy_above_hull_meV_per_atom": 0, "magnetic_order": "none"}, "notes_on_the_results": {"notes": ["The plasma frequency is 6.04 eV in the ab plane and 6.25 along c, with a root mean square of 6.11. On their own k-mesh, these sums have 0.26 states per eV and atom at the Fermi level.", "The resistivity times λ is 13.8 × 10⁻¹⁶ Ω m² in the ab plane and 12.9 along c, with a harmonic mean of 13.5."]}, "run_times": {"this_property": ["r²SCAN single point with band energies (13 atoms, 180 k-points, bands at 42 k-points): 24 s on 4 vCPUs (AMD EPYC).", "r²SCAN single point with band energies, 6 runs (13 atoms, 180 k-points): from 14 s (bands at 110 k-points) to 36 s (bands at 714 k-points) on 16 vCPUs (AMD EPYC), summing to 2.8 min.", "BoltzTraP2, band interpolation and Boltzmann transport, 4 runs (13 atoms, 6 bands): from 9 s (42 irreducible k-points) to 20 s (714 irreducible k-points) on 4 vCPUs (AMD EPYC), summing to 55 s.", "Together these used 50 vCPU-minutes."]}}